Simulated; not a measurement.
{"formula": "KBa2PaO5", "space_group": "Immm", "property": "effective masses", "method": {"name": "r²SCAN without spin–orbit coupling or phonons, as the bare bands' conductivity masses, averaged over each edge's carriers at 300 K", "program": "The DFT code and BoltzTraP2 26.3.1", "known_error": "We have no test on f bands, whose masses depend strongly on the functional."}, "notes": ["A carrier's mass is the harmonic mean over directions.", "The distance to the next band is the least at one k-point, among the states within 0.1 eV of the edge.", "In reality an actinide's 5f bands are much changed by spin–orbit coupling and by correlation, which are left out, so the figures for any edge that is made of them are only a rough guide.", "Coordinates of k are in the reciprocal axes of the conventional cell.", "The remaining notes are on the crystal's structure and ground state.", "Few compounds of Pa have been made, so a missing competing phase is likelier than usual.", "Where empty 5f levels set the gap, that in r²SCAN can be far narrower than a hybrid functional's, and we haven't tested it against measurement.", "With spin–orbit coupling a gap in r²SCAN is usually too narrow, so it needn't be nearer the real one than the gap without."], "caution": "Some of these results are doubtful; see the notes after them.", "values": {"electron_mass_mₑ": 1.5, "electron_masses_by_direction_mₑ": {"along a": 1.1, "along b": 1.6, "along c": 2.1}, "electron_density_of_states_mass_mₑ": 2.4, "effective_density_of_conduction_states_at_300_K_per_cm3": 9.1e+19, "conduction_bottom_at": "near k = (0.29, 0, 0.98)", "distance_to_the_next_conduction_band_eV": 0.33, "hole_mass_mₑ": 1.7, "hole_masses_by_direction_mₑ": {"along c": 1.1, "along b": 2.1, "along a": 3.4}, "hole_density_of_states_mass_mₑ": 1.8, "effective_density_of_valence_states_at_300_K_per_cm3": 5.9e+19, "valence_top_at": "zone-boundary point k = (0, 0, 1)", "distance_to_the_next_valence_band_eV": 0.26}, "structure": {"cell": {"a": 4.412, "b": 6.548, "c": 12.514}, "sites": [["K", "2a", 0, 0, 0], ["Ba", "4j", 0.5, 0, 0.2745], ["Pa", "2c", 0.5, 0.5, 0], ["O", "2d", 0.5, 0, 0.5], ["O", "8l", 0, 0.2197, 0.3696]], "relaxed_in": "r²SCAN", "starting_structure": "a calculated one from the Alexandria database"}, "ground_state": {"method": "r²SCAN", "program": "dft", "energy_above_hull_meV_per_atom": 40, "magnetic_order": "none"}, "notes_on_the_results": {"notes": ["HSE06 puts the conduction bottom at Γ, so the electrons' masses may differ from these."]}, "run_times": {"this_property": ["r²SCAN single point with band energies, 2 runs (9 atoms, 48 k-points): 11 s (bands at 1 k-point) and 22 s (bands at 65 k-points) on 4 vCPUs (Intel Xeon).", "r²SCAN single point with band energies, 4 runs (9 atoms, 48 k-points): from 7 s (bands at 177 k-points) to 14 s (bands at 257 k-points) on 16 vCPUs, summing to 39 s.", "BoltzTraP2, band interpolation and Boltzmann transport (9 atoms, 6 bands, 463 irreducible k-points): 5 s on 4 vCPUs (AMD EPYC).", "Together these used 13 vCPU-minutes."]}}